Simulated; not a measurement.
{"material": "amorphous Si₀.₆Ti₀.₄O₂ on Ge", "family": "amorphous insulators on silicon, germanium and other cubic channels", "design": {"channel": "Ge", "host": "Si", "guest": "Ti", "share": 0.4, "nitrogen": 0}, "what": "one periodic stack of amorphous Si₀.₆Ti₀.₄O₂ and Ge(001), with two interfaces", "formula": "Ti18Ge88O106Si27", "method": "A stack is periodic, with two abrupt interfaces on Ge(001), and has no native oxide, interlayer, hydrogen or fixed charge. The insulator has just enough extra anions to take the electrons of the faces' cut bonds. The insulator was melted and quenched between the faces by the learned potential PET-MAD, with every mass set to 25 u, under restraints that keep the channel whole, its back bonds free of anions, the anions apart and the film unpolarised. Then r²SCAN relaxed it for up to about eight steps at one k-point, with the channel's inner planes held, and lined up the two sides by the potentials at their atoms. The insulator's edges are medians over 6 cells of the glass alone, which PET-MAD quenched and r²SCAN relaxed. They are from PBE0 with 1/ε∞ of exact exchange, in one snapshot of PET-MAD's zero-point and 300 K vibrations. The channel's edges are HSE06's at r²SCAN's lattice, with the valence edge raised as spin–orbit coupling raises r²SCAN's. The code is our DFT code, but for the channel's lattice and spin–orbit shift and the glass's ε∞, which are VASP's.", "check_against_measurements": {"summary": "This method failed its check, against internal photoemission from one group on 12 channels and photoemission from seven groups on silicon. Between channels, a change in the insulator's conduction edge over the channel's valence edge was 0.68 eV off (root mean square), where 0.5 was allowed and predicting no change gives 0.70. A change of insulator was 0.69 eV off for electrons, against 0.64, and 0.87 for holes, against 0.92. Without silica, both were about twice as far off as predicting no change. Against internal photoemission, the conduction edges of insulators other than silica lay 0.5 eV too low on silicon, on average, and 0.5 eV too high on germanium. Barriers for holes were 0.7 eV too high on average, and Al₂O₃'s and HfO₂'s on silicon 0.9 to 2.3 eV too high. Nine of the alloy channels weren't compared, SiGe among them. The channel's gap, which the barrier for electrons subtracts, is unchecked, as are the density, the permittivity and the bonds.", "properties": {}}, "caveats": ["The potential feels no long-range field, and it sets where the ions near the interface end up, and so the interface's dipole. Melting eight pairs again in r²SCAN moved their mean barriers by up to 0.7 eV, and the standard errors leave that out.", "A stack has a gap if r²SCAN gives it over 0.3 eV at its one k-point. The others are averaged in, and the mean is unsound if they are the majority.", "By our own rule, a cell is partly crystallised if its cations' strongest Bragg peak is over half a perfect crystal's. Glassy ones have 0.15 to 0.4 of it, and some lie between.", "The hybrid's gaps of these glasses can miss those of real films by about 2 eV either way. Silica's is 9.9 eV against a measured 8.9 (Afanas'ev and Stesmans, 2000)."], "this_stack": {"electron_barrier_ev": 2.076, "hole_barrier_ev": 4.371, "r2scan_gap_at_one_k_point_ev": 0.749}, "mean_of_all_stacks": {"electron_barrier_ev": 2.337, "hole_barrier_ev": 4.111, "percent_with_a_gap": 80.0}, "partly_crystallised": false, "strongest_bragg_peak_of_the_cations": 0.258, "mean_atom_of_the_channel_faces": {"bonds_to_insulator_anions": 2.0, "bonds_to_insulator_cations": 0.0, "bonds_along_the_face": 0.0, "share_with_under_four_bonds": 0.0}, "largest_force_left_ev_angstrom": 0.135, "quench_ps": 13.8, "structure_from_learned_potential": {"lattice_angstrom": [[11.361, 0.0, 0.0], [0.0, 11.361, 0.0], [0.0, 0.0, 33.798]], "sites_fractional": [["Ge", 0.973, 0.9858, 0.4234], ["Ge", 0.2911, 0.2801, 0.412], ["Ge", 0.9861, 0.433, 0.4318], ["Ge", 0.274, 0.7701, 0.4132], ["Ge", 0.4739, 0.9804, 0.4197], ["Ge", 0.7599, 0.2424, 0.4182], ["Ge", 0.496, 0.4823, 0.4228], ["Ge", 0.7621, 0.7801, 0.4195], ["Ge", 0.1291, 0.3788, 0.3775], ["Ge", 0.383, 0.1241, 0.3748], ["Ge", 0.1208, 0.8814, 0.3797], ["Ge", 0.3886, 0.6243, 0.378], ["Ge", 0.6254, 0.3677, 0.3793], ["Ge", 0.8803, 0.1204, 0.3757], ["Ge", 0.6261, 0.8843, 0.3767], ["Ge", 0.8838, 0.616, 0.3891], ["Ge", 0.0044, 0.2507, 0.336], ["Ge", 0.2467, 0.0026, 0.3365], ["Ge", 0.9979, 0.7453, 0.34], ["Ge", 0.2528, 0.5064, 0.3365], ["Ge", 0.5047, 0.2504, 0.3348], ["Ge", 0.7506, 0.0039, 0.3347], ["Ge", 0.506, 0.7524, 0.3359], ["Ge", 0.754, 0.5019, 0.3405], ["Ge", 0.125, 0.125, 0.2941], ["Ge", 0.375, 0.375, 0.2941], ["Ge", 0.125, 0.625, 0.2941], ["Ge", 0.375, 0.875, 0.2941], ["Ge", 0.625, 0.125, 0.2941], ["Ge", 0.875, 0.375, 0.2941], ["Ge", 0.625, 0.625, 0.2941], ["Ge", 0.875, 0.875, 0.2941], ["Ge", 0.0, 0.0, 0.2521], ["Ge", 0.25, 0.25, 0.2521], ["Ge", 0.0, 0.5, 0.2521], ["Ge", 0.25, 0.75, 0.2521], ["Ge", 0.5, 0.0, 0.2521], ["Ge", 0.75, 0.25, 0.2521], ["Ge", 0.5, 0.5, 0.2521], ["Ge", 0.75, 0.75, 0.2521], ["Ge", 0.125, 0.375, 0.2101], ["Ge", 0.375, 0.125, 0.2101], ["Ge", 0.125, 0.875, 0.2101], ["Ge", 0.375, 0.625, 0.2101], ["Ge", 0.625, 0.375, 0.2101], ["Ge", 0.875, 0.125, 0.2101], ["Ge", 0.625, 0.875, 0.2101], ["Ge", 0.875, 0.625, 0.2101], ["Ge", 0.0, 0.25, 0.1681], ["Ge", 0.25, 0.0, 0.1681], ["Ge", 0.0, 0.75, 0.1681], ["Ge", 0.25, 0.5, 0.1681], ["Ge", 0.5, 0.25, 0.1681], ["Ge", 0.75, 0.0, 0.1681], ["Ge", 0.5, 0.75, 0.1681], ["Ge", 0.75, 0.5, 0.1681], ["Ge", 0.125, 0.125, 0.1261], ["Ge", 0.375, 0.375, 0.1261], ["Ge", 0.125, 0.625, 0.1261], ["Ge", 0.375, 0.875, 0.1261], ["Ge", 0.625, 0.125, 0.1261], ["Ge", 0.875, 0.375, 0.1261], ["Ge", 0.625, 0.625, 0.1261], ["Ge", 0.875, 0.875, 0.1261], ["Ge", 0.0002, 0.0017, 0.0815], ["Ge", 0.2452, 0.2516, 0.0833], ["Ge", 0.0087, 0.4983, 0.0825], ["Ge", 0.2516, 0.751, 0.0796], ["Ge", 0.5059, 0.9873, 0.084], ["Ge", 0.7535, 0.2469, 0.0877], ["Ge", 0.4987, 0.5012, 0.0865], ["Ge", 0.7553, 0.7528, 0.0826], ["Ge", 0.1278, 0.3749, 0.0361], ["Ge", 0.3713, 0.1141, 0.0488], ["Ge", 0.1248, 0.883, 0.0364], ["Ge", 0.3915, 0.621, 0.04], ["Ge", 0.6311, 0.3768, 0.0511], ["Ge", 0.8688, 0.1324, 0.0421], ["Ge", 0.6328, 0.8712, 0.037], ["Ge", 0.8913, 0.6331, 0.0424], ["Ge", 0.9484, 0.2933, 0.0007], ["Ge", 0.2618, 0.0098, 0.9968], ["Ge", 0.9913, 0.7668, 0.9927], ["Ge", 0.2724, 0.495, 0.9955], ["Ge", 0.5182, 0.2301, 0.0173], ["Ge", 0.7222, 0.0371, 0.9976], ["Ge", 0.5498, 0.705, 0.9967], ["Ge", 0.7537, 0.5025, 0.0112], ["Si", 0.6709, 0.1657, 0.5702], ["Si", 0.2696, 0.8126, 0.5591], ["O", 0.7142, 0.7918, 0.5649], ["Si", 0.1691, 0.6693, 0.9352], ["O", 0.2035, 0.8781, 0.8529], ["O", 0.6437, 0.7495, 0.4533], ["O", 0.0082, 0.1981, 0.6251], ["O", 0.5074, 0.5569, 0.6777], ["Si", 0.1682, 0.7117, 0.4932], ["Si", 0.5566, 0.128, 0.7129], ["Ti", 0.069, 0.9486, 0.8662], ["O", 0.3419, 0.9964, 0.9065], ["O", 0.1881, 0.1682, 0.5253], ["O", 0.166, 0.1168, 0.8783], ["O", 0.3506, 0.2335, 0.9139], ["O", 0.3857, 0.3792, 0.4388], ["O", 0.724, 0.151, 0.4593], ["O", 0.7141, 0.0314, 0.58], ["Si", 0.2098, 0.9541, 0.7495], ["Ti", 0.1046, 0.1991, 0.4805], ["O", 0.0941, 0.8369, 0.4939], ["O", 0.298, 0.9583, 0.7125], ["Ti", 0.0294, 0.551, 0.561], ["Ti", 0.9644, 0.7123, 0.8284], ["O", 0.1843, 0.479, 0.7678], ["O", 0.5126, 0.055, 0.4637], ["O", 0.5236, 0.0011, 0.6935], ["Si", 0.4094, 0.3404, 0.9392], ["O", 0.1711, 0.3833, 0.6367], ["Ti", 0.1739, 0.1502, 0.8144], ["Si", 0.9752, 0.9502, 0.7765], ["Si", 0.1342, 0.5181, 0.6483], ["O", 0.6208, 0.2098, 0.6798], ["Ti", 0.2374, 0.7598, 0.8179], ["Ti", 0.9158, 0.298, 0.5963], ["O", 0.29, 0.2509, 0.8236], ["O", 0.8474, 0.4044, 0.984], ["O", 0.8454, 0.3647, 0.4344], ["Ti", 0.1608, 0.2248, 0.6373], ["O", 0.4336, 0.1898, 0.7255], ["O", 0.127, 0.7968, 0.5688], ["Ti", 0.5237, 0.7729, 0.7961], ["Si", 0.5581, 0.2793, 0.6428], ["O", 0.7545, 0.103, 0.8361], ["O", 0.3884, 0.7198, 0.82], ["Si", 0.432, 0.904, 0.7109], ["Si", 0.5949, 0.3728, 0.8766], ["O", 0.1228, 0.3307, 0.9114], ["O", 0.8325, 0.2814, 0.7995], ["O", 0.7603, 0.6442, 0.5068], ["O", 0.8353, 0.623, 0.8322], ["O", 0.0926, 0.6062, 0.5138], ["O", 0.2219, 0.1285, 0.5997], ["O", 0.6561, 0.5935, 0.9837], ["Si", 0.0419, 0.8713, 0.5379], ["O", 0.679, 0.9603, 0.5078], ["O", 0.7546, 0.8708, 0.8871], ["O", 0.8696, 0.8476, 0.9736], ["Ti", 0.6826, 0.5843, 0.821], ["O", 0.3347, 0.3925, 0.7186], ["O", 0.1072, 0.5785, 0.6056], ["O", 0.5291, 0.8947, 0.5678], ["O", 0.6316, 0.1121, 0.7533], ["O", 0.0687, 0.9742, 0.7412], ["O", 0.9363, 0.4731, 0.776], ["Ti", 0.069, 0.4063, 0.7934], ["Si", 0.6318, 0.8526, 0.8648], ["O", 0.507, 0.7479, 0.9502], ["O", 0.1347, 0.5655, 0.9047], ["O", 0.2827, 0.9552, 0.5532], ["O", 0.5201, 0.8877, 0.8897], ["O", 0.0073, 0.0785, 0.4641], ["O", 0.958, 0.8124, 0.7868], ["O", 0.7161, 0.2996, 0.8726], ["Si", 0.8162, 0.3953, 0.77], ["O", 0.537, 0.3711, 0.9207], ["O", 0.8645, 0.8834, 0.4407], ["O", 0.9585, 0.217, 0.9558], ["O", 0.5753, 0.2054, 0.6026], ["O", 0.7654, 0.031, 0.9473], ["O", 0.9085, 0.8264, 0.5355], ["Ti", 0.8565, 0.9225, 0.9251], ["O", 0.2276, 0.2024, 0.6864], ["O", 0.0575, 0.0064, 0.5521], ["O", 0.396, 0.44, 0.7945], ["O", 0.576, 0.5306, 0.4654], ["O", 0.6062, 0.6595, 0.7764], ["O", 0.3653, 0.9099, 0.9782], ["Si", 0.6265, 0.6489, 0.4873], ["O", 0.9307, 0.2252, 0.8685], ["O", 0.3592, 0.6096, 0.7422], ["O", 0.4226, 0.7904, 0.6824], ["O", 0.4221, 0.3026, 0.985], ["Si", 0.1635, 0.4413, 0.8837], ["O", 0.2875, 0.7413, 0.5174], ["O", 0.8162, 0.3756, 0.7224], ["O", 0.3622, 0.7491, 0.5883], ["O", 0.6074, 0.1678, 0.5269], ["Ti", 0.5188, 0.7332, 0.574], ["O", 0.9742, 0.8217, 0.8692], ["O", 0.0523, 0.7506, 0.944], ["O", 0.4966, 0.313, 0.8483], ["O", 0.0813, 0.2456, 0.7865], ["O", 0.6095, 0.1414, 0.9878], ["Si", 0.6151, 0.5449, 0.6467], ["O", 0.277, 0.7466, 0.9188], ["O", 0.999, 0.3947, 0.5635], ["Si", 0.3718, 0.3627, 0.8338], ["Si", 0.6619, 0.9242, 0.5543], ["Si", 0.8193, 0.7173, 0.5433], ["Si", 0.3506, 0.2677, 0.6968], ["O", 0.3715, 0.8727, 0.4366], ["Si", 0.6314, 0.0846, 0.4884], ["Ti", 0.3791, 0.639, 0.6898], ["O", 0.7024, 0.4594, 0.7867], ["O", 0.8566, 0.3803, 0.6364], ["Ti", 0.0277, 0.1989, 0.9094], ["O", 0.4192, 0.287, 0.6546], ["O", 0.1138, 0.6571, 0.8246], ["Ti", 0.8619, 0.4674, 0.6796], ["O", 0.7424, 0.5693, 0.6676], ["O", 0.8454, 0.9983, 0.767], ["O", 0.477, 0.8685, 0.7546], ["O", 0.2037, 0.1032, 0.957], ["O", 0.9882, 0.0167, 0.9106], ["O", 0.0308, 0.0174, 0.8171], ["Si", 0.3217, 0.4791, 0.7561], ["O", 0.222, 0.1858, 0.4462], ["O", 0.1847, 0.6165, 0.9801], ["Ti", 0.7083, 0.0332, 0.7914], ["O", 0.6134, 0.7235, 0.8461], ["O", 0.0525, 0.3511, 0.4715], ["O", 0.8876, 0.6217, 0.5695], ["O", 0.2178, 0.8259, 0.7701], ["O", 0.5861, 0.6326, 0.6101], ["O", 0.0164, 0.5177, 0.6763], ["O", 0.2487, 0.0537, 0.7814], ["O", 0.2997, 0.4374, 0.8673], ["O", 0.6203, 0.5044, 0.8628], ["O", 0.2008, 0.6778, 0.4482], ["Si", 0.2738, 0.1136, 0.9139], ["Ti", 0.4008, 0.8523, 0.9265], ["O", 0.0781, 0.428, 0.8455], ["Si", 0.1908, 0.0651, 0.5582], ["O", 0.2422, 0.5904, 0.6674], ["O", 0.6129, 0.4069, 0.6338], ["O", 0.5376, 0.6784, 0.5235], ["Si", 0.808, 0.2332, 0.8442], ["O", 0.7889, 0.244, 0.5698], ["O", 0.3227, 0.4542, 0.9467], ["O", 0.6251, 0.9153, 0.8184]]}, "structure_after_r2scan": {"lattice_angstrom": [[11.361, 0.0, 0.0], [0.0, 11.361, 0.0], [0.0, 0.0, 33.798]], "sites_fractional": [["Ge", 0.9685, 0.9818, 0.4212], ["Ge", 0.2868, 0.2754, 0.4116], ["Ge", 0.9798, 0.4308, 0.4278], ["Ge", 0.2672, 0.7672, 0.4132], ["Ge", 0.4695, 0.9746, 0.4182], ["Ge", 0.7558, 0.242, 0.4176], ["Ge", 0.4905, 0.4786, 0.4201], ["Ge", 0.7582, 0.7766, 0.4189], ["Ge", 0.1264, 0.3739, 0.3766], ["Ge", 0.3795, 0.1206, 0.3746], ["Ge", 0.1182, 0.8789, 0.3791], ["Ge", 0.3835, 0.6234, 0.3781], ["Ge", 0.6221, 0.3647, 0.3783], ["Ge", 0.8752, 0.1185, 0.3755], ["Ge", 0.6229, 0.8793, 0.3763], ["Ge", 0.8796, 0.6146, 0.3889], ["Ge", 0.0011, 0.2472, 0.3352], ["Ge", 0.2444, 0.0004, 0.3357], ["Ge", 0.9955, 0.743, 0.3393], ["Ge", 0.2506, 0.504, 0.3361], ["Ge", 0.5013, 0.247, 0.3341], ["Ge", 0.747, 0.0011, 0.3342], ["Ge", 0.5023, 0.7494, 0.3353], ["Ge", 0.7523, 0.4996, 0.3397], ["Ge", 0.125, 0.125, 0.2941], ["Ge", 0.375, 0.375, 0.2941], ["Ge", 0.125, 0.625, 0.2941], ["Ge", 0.375, 0.875, 0.2941], ["Ge", 0.625, 0.125, 0.2941], ["Ge", 0.875, 0.375, 0.2941], ["Ge", 0.625, 0.625, 0.2941], ["Ge", 0.875, 0.875, 0.2941], ["Ge", 0.0, 0.0, 0.2521], ["Ge", 0.25, 0.25, 0.2521], ["Ge", 0.0, 0.5, 0.2521], ["Ge", 0.25, 0.75, 0.2521], ["Ge", 0.5, 0.0, 0.2521], ["Ge", 0.75, 0.25, 0.2521], ["Ge", 0.5, 0.5, 0.2521], ["Ge", 0.75, 0.75, 0.2521], ["Ge", 0.125, 0.375, 0.2101], ["Ge", 0.375, 0.125, 0.2101], ["Ge", 0.125, 0.875, 0.2101], ["Ge", 0.375, 0.625, 0.2101], ["Ge", 0.625, 0.375, 0.2101], ["Ge", 0.875, 0.125, 0.2101], ["Ge", 0.625, 0.875, 0.2101], ["Ge", 0.875, 0.625, 0.2101], ["Ge", 0.0, 0.25, 0.1681], ["Ge", 0.25, 0.0, 0.1681], ["Ge", 0.0, 0.75, 0.1681], ["Ge", 0.25, 0.5, 0.1681], ["Ge", 0.5, 0.25, 0.1681], ["Ge", 0.75, 0.0, 0.1681], ["Ge", 0.5, 0.75, 0.1681], ["Ge", 0.75, 0.5, 0.1681], ["Ge", 0.125, 0.125, 0.1261], ["Ge", 0.375, 0.375, 0.1261], ["Ge", 0.125, 0.625, 0.1261], ["Ge", 0.375, 0.875, 0.1261], ["Ge", 0.625, 0.125, 0.1261], ["Ge", 0.875, 0.375, 0.1261], ["Ge", 0.625, 0.625, 0.1261], ["Ge", 0.875, 0.875, 0.1261], ["Ge", 0.9985, 0.0027, 0.0822], ["Ge", 0.2417, 0.2536, 0.0841], ["Ge", 0.0066, 0.5007, 0.0825], ["Ge", 0.2504, 0.7508, 0.0792], ["Ge", 0.5031, 0.9881, 0.084], ["Ge", 0.7503, 0.2495, 0.088], ["Ge", 0.4969, 0.5027, 0.0865], ["Ge", 0.7536, 0.7545, 0.0826], ["Ge", 0.1226, 0.3745, 0.0362], ["Ge", 0.3667, 0.1168, 0.0495], ["Ge", 0.1193, 0.883, 0.0359], ["Ge", 0.3889, 0.6195, 0.0387], ["Ge", 0.6272, 0.3778, 0.0502], ["Ge", 0.8648, 0.1322, 0.0429], ["Ge", 0.6276, 0.8692, 0.0365], ["Ge", 0.8871, 0.6336, 0.0418], ["Ge", 0.9431, 0.292, 0.0018], ["Ge", 0.255, 0.014, 0.9981], ["Ge", 0.9815, 0.7707, 0.992], ["Ge", 0.2623, 0.4955, 0.9961], ["Ge", 0.5108, 0.2328, 0.0175], ["Ge", 0.7143, 0.0403, 0.0004], ["Ge", 0.5472, 0.7026, 0.9954], ["Ge", 0.7507, 0.5023, 0.0107], ["Si", 0.6359, 0.1674, 0.5704], ["Si", 0.2412, 0.8119, 0.5579], ["O", 0.6886, 0.7934, 0.5654], ["Si", 0.1646, 0.6747, 0.9364], ["O", 0.188, 0.882, 0.8486], ["O", 0.6395, 0.749, 0.4533], ["O", 0.9725, 0.1936, 0.6256], ["O", 0.482, 0.5645, 0.6786], ["Si", 0.1418, 0.7094, 0.4913], ["Si", 0.5219, 0.1326, 0.7087], ["Ti", 0.0488, 0.9376, 0.8657], ["O", 0.3147, 0.9885, 0.9042], ["O", 0.1626, 0.1709, 0.5266], ["O", 0.1472, 0.1217, 0.8791], ["O", 0.3388, 0.2277, 0.9135], ["O", 0.379, 0.3794, 0.4367], ["O", 0.7191, 0.1539, 0.4597], ["O", 0.6741, 0.0327, 0.5818], ["Si", 0.1721, 0.9611, 0.7476], ["Ti", 0.0977, 0.2006, 0.4783], ["O", 0.0679, 0.8345, 0.4926], ["O", 0.258, 0.9665, 0.7098], ["Ti", 0.0014, 0.5472, 0.558], ["Ti", 0.9386, 0.7001, 0.8217], ["O", 0.1406, 0.4708, 0.7677], ["O", 0.5084, 0.0538, 0.4612], ["O", 0.4839, 0.0065, 0.69], ["Si", 0.393, 0.3367, 0.9391], ["O", 0.1326, 0.3826, 0.6358], ["Ti", 0.1549, 0.1518, 0.8169], ["Si", 0.9431, 0.955, 0.7783], ["Si", 0.1106, 0.5232, 0.6429], ["O", 0.5851, 0.2136, 0.6753], ["Ti", 0.2137, 0.7638, 0.8138], ["Ti", 0.8807, 0.3012, 0.6007], ["O", 0.2841, 0.2382, 0.8251], ["O", 0.8443, 0.4026, 0.9838], ["O", 0.8363, 0.3696, 0.4321], ["Ti", 0.1251, 0.2229, 0.6366], ["O", 0.4017, 0.1972, 0.7229], ["O", 0.0991, 0.7959, 0.5677], ["Ti", 0.4946, 0.811, 0.7987], ["Si", 0.5196, 0.2859, 0.6395], ["O", 0.7172, 0.1737, 0.8249], ["O", 0.3671, 0.7291, 0.8165], ["Si", 0.3929, 0.9142, 0.7107], ["Si", 0.571, 0.4003, 0.8759], ["O", 0.1046, 0.3318, 0.9117], ["O", 0.8462, 0.3518, 0.8053], ["O", 0.7399, 0.6379, 0.5093], ["O", 0.7944, 0.6544, 0.8421], ["O", 0.062, 0.6036, 0.5105], ["O", 0.188, 0.1228, 0.6005], ["O", 0.653, 0.5913, 0.9821], ["Si", 0.0153, 0.8696, 0.5364], ["O", 0.6699, 0.9641, 0.5081], ["O", 0.7477, 0.903, 0.8818], ["O", 0.8554, 0.8408, 0.9714], ["Ti", 0.6459, 0.6255, 0.8282], ["O", 0.2911, 0.3945, 0.7167], ["O", 0.0975, 0.5748, 0.5982], ["O", 0.5007, 0.8925, 0.5611], ["O", 0.6037, 0.1183, 0.7475], ["O", 0.0302, 0.9819, 0.7412], ["O", 0.9159, 0.5466, 0.7871], ["Ti", 0.028, 0.4153, 0.7992], ["Si", 0.6123, 0.8932, 0.8686], ["O", 0.5009, 0.748, 0.9495], ["O", 0.129, 0.5702, 0.9061], ["O", 0.2536, 0.9545, 0.5521], ["O", 0.5252, 0.933, 0.9022], ["O", 0.0062, 0.0792, 0.4604], ["O", 0.9248, 0.8148, 0.7851], ["O", 0.7058, 0.3527, 0.8723], ["Si", 0.8003, 0.4644, 0.7762], ["O", 0.5162, 0.377, 0.9195], ["O", 0.8579, 0.8833, 0.4393], ["O", 0.9542, 0.2114, 0.9573], ["O", 0.5315, 0.2129, 0.5988], ["O", 0.76, 0.0389, 0.9501], ["O", 0.8817, 0.8258, 0.5346], ["Ti", 0.8411, 0.9297, 0.9257], ["O", 0.1927, 0.2022, 0.6853], ["O", 0.029, 0.0049, 0.5505], ["O", 0.3573, 0.4358, 0.7922], ["O", 0.5692, 0.5282, 0.4628], ["O", 0.5915, 0.7081, 0.7805], ["O", 0.3636, 0.919, 0.9788], ["Si", 0.6127, 0.6464, 0.4858], ["O", 0.9034, 0.2343, 0.8701], ["O", 0.3145, 0.6077, 0.7419], ["O", 0.3871, 0.7932, 0.6858], ["O", 0.4127, 0.3012, 0.9845], ["Si", 0.1527, 0.444, 0.8866], ["O", 0.2591, 0.7384, 0.5168], ["O", 0.8153, 0.4354, 0.7297], ["O", 0.3361, 0.75, 0.5866], ["O", 0.5899, 0.1701, 0.5248], ["Ti", 0.49, 0.7325, 0.5697], ["O", 0.9624, 0.8111, 0.8648], ["O", 0.0489, 0.7576, 0.9442], ["O", 0.4868, 0.3303, 0.845], ["O", 0.0588, 0.254, 0.7945], ["O", 0.5997, 0.1396, 0.989], ["Si", 0.583, 0.5507, 0.645], ["O", 0.2732, 0.7504, 0.9203], ["O", 0.961, 0.3937, 0.5657], ["Si", 0.3533, 0.3599, 0.8326], ["Si", 0.6367, 0.9251, 0.5532], ["Si", 0.7952, 0.7173, 0.5448], ["Si", 0.3142, 0.2717, 0.6947], ["O", 0.3654, 0.8698, 0.4364], ["Si", 0.6232, 0.0865, 0.4872], ["Ti", 0.3483, 0.64, 0.6905], ["O", 0.6755, 0.5009, 0.7919], ["O", 0.8284, 0.3768, 0.6443], ["Ti", 0.0088, 0.2002, 0.909], ["O", 0.3817, 0.2963, 0.6526], ["O", 0.0951, 0.6598, 0.8231], ["Ti", 0.8394, 0.4927, 0.6788], ["O", 0.7126, 0.5798, 0.6636], ["O", 0.8134, 0.009, 0.7721], ["O", 0.4384, 0.896, 0.7557], ["O", 0.1948, 0.1025, 0.9578], ["O", 0.9732, 0.0157, 0.9097], ["O", 0.0048, 0.0153, 0.8185], ["Si", 0.2776, 0.4762, 0.7554], ["O", 0.2271, 0.1876, 0.4496], ["O", 0.1783, 0.62, 0.981], ["Ti", 0.6761, 0.0633, 0.7907], ["O", 0.5724, 0.7655, 0.8519], ["O", 0.0448, 0.3512, 0.4684], ["O", 0.867, 0.6258, 0.572], ["O", 0.1834, 0.8307, 0.7664], ["O", 0.5526, 0.6353, 0.6079], ["O", 0.9897, 0.5442, 0.6683], ["O", 0.2149, 0.0591, 0.7793], ["O", 0.2839, 0.4317, 0.8674], ["O", 0.5704, 0.5373, 0.8655], ["O", 0.182, 0.6785, 0.4469], ["Si", 0.257, 0.1105, 0.9136], ["Ti", 0.395, 0.8606, 0.9291], ["O", 0.0622, 0.439, 0.8486], ["Si", 0.1612, 0.0637, 0.5578], ["O", 0.2211, 0.5893, 0.6628], ["O", 0.5782, 0.4129, 0.632], ["O", 0.5156, 0.676, 0.5198], ["Si", 0.7929, 0.2794, 0.8442], ["O", 0.7528, 0.2464, 0.5756], ["O", 0.3008, 0.4459, 0.9468], ["O", 0.5919, 0.9579, 0.823]]}, "definitions": "The barrier for holes is the channel's valence edge less the insulator's, and that for electrons is the insulator's conduction edge less the channel's. By our own rule, the glass's valence edge passes over one filled level for every 20 anions, which in oxides usually puts it 0.2 to 0.7 eV under the highest, and with nitrogen can put it further. Its conduction edge passes over up to as many empty levels that are spread over fewer than ten atoms.", "run_times": ["r²SCAN and HSE06 on the channel's crystal in our DFT code (8 atoms): 44 s on 16 vCPUs (Intel Xeon).", "melt, quench and vibrations of the glass with PET-MAD, 6 runs (111 atoms): 844 to 1,694 s each on 4 vCPUs (AMD EPYC, Intel Xeon).", "r²SCAN relaxation of the glass in our DFT code, 6 runs (111 atoms): 128 to 650 s each on 16 vCPUs (AMD EPYC).", "levels of the glass in our DFT code, once with HSE06 and twice with dielectric-dependent PBE0, 6 runs (111 atoms): 292 to 588 s each on 16 vCPUs (AMD EPYC, Intel Xeon).", "melt and quench of the insulator on the channel with PET-MAD, 10 runs (239 atoms): 868 to 1,263 s each on 16 vCPUs (AMD EPYC).", "r²SCAN relaxation of the stack in our DFT code, 10 runs (239 atoms): 219 to 522 s each on 16 vCPUs (AMD EPYC, Intel Xeon)."]}